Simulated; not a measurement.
{"formula": "AgAl3As2Se2", "space_group": "P-4m2", "property": "Seebeck coefficient against doping and temperature", "of": {"carriers": "electrons"}, "method": {"name": "Boltzmann equation at a constant relaxation time, on HSE06's bands with spin–orbit coupling, as our own script fitted them to its levels and r²SCAN's", "program": "The DFT code and BoltzTraP2 26.3.1", "known_error": "In our only tests with gaps over 1 eV in r²SCAN, on three oxides and TiCoSb, whose gaps reach 2.2 eV, it fell short of all 14 measured coefficients, typically by a third. Our checks add no k-points between the lines that a note describes, so a value can occasionally be off by several times what they show, above all where many bands cross near an edge, as in a supercell."}, "notes": ["Each mass is that of one parabolic band with as many electrons and the same conductivity or Seebeck coefficient.", "The values without an axis are for grains of all orientations side by side.", "While one sign of carrier conducts, the coefficient depends on how the relaxation time changes with energy, and not on its length. The second set of values has scattering in proportion to the density of states, which in doped crystals missed measurements by more, nearly always falling short, and sometimes had the wrong sign.", "Doping only moves the Fermi level in the static crystal's bands, which is crude at 10²¹ per cm³. Phonon drag and polarons are left out, and whether the crystal can be so doped or so heated isn't calculated.", "The remaining notes are on the crystal's structure and ground state.", "r²SCAN puts Cu's and Ag's filled d levels too high, so such a compound's gap is typically 0.6 to 1.1 eV too narrow, and can close."], "caution": "Some of these results are doubtful; see the notes after them.", "structure": {"cell": {"a": 3.989, "c": 11.963}, "sites": [["Ag", "1a", 0, 0, 0], ["Al", "1d", 0, 0, 0.5], ["Al", "2f", 0.5, 0.5, 0.2622], ["As", "2g", 0, 0.5, 0.3806], ["Se", "2g", 0, 0.5, 0.8536]], "relaxed_in": "r²SCAN", "starting_structure": "a calculated one, made by putting other elements into a structure from the Materials Project or the Crystallography Open Database and relaxing it with the learned potential PET-OMat"}, "values": {"net_doping_per_cm3": [1e+18, 1e+19, 1e+20, 1e+21], "seebeck_coefficient_microvolt_per_K": {"300 K": [-270, -118, -73, null], "600 K": [-418, -244, -137, null], "900 K": [-532, -344, -196, -101]}, "seebeck_coefficient_with_scattering_by_density_of_states_microvolt_per_K": {"300 K": [-214, -48, -10, null], "600 K": [-307, -121, -11, null], "900 K": [-384, -192, -46, -17]}, "seebeck_coefficient_by_axis_microvolt_per_K": {"a": {"300 K": [-273, -126, -76, null], "600 K": [-430, -256, -138, null], "900 K": [-541, -351, -197, -102]}, "c": {"300 K": [-262, -95, -51, null], "600 K": [-378, -199, -128, null], "900 K": [-498, -313, -196, -92]}}, "conductivity_over_relaxation_time_1e18_per_ohm_m_s": {"300 K": [0.16, 1.4, 8.2, null], "600 K": [0.12, 1.1, 7.8, null], "900 K": [0.091, 0.87, 7.3, 55]}, "conductivity_over_relaxation_time_by_axis_1e18_per_ohm_m_s": {"a": {"300 K": [0.17, 1.6, 11, null], "600 K": [0.14, 1.3, 10, null], "900 K": [0.11, 1.1, 9.2, 67]}, "c": {"300 K": [0.13, 1.1, 3.0, null], "600 K": [0.083, 0.71, 3.4, null], "900 K": [0.053, 0.49, 3.5, 30]}}, "fermi_level_above_the_conduction_band_bottom_eV": {"300 K": [-0.01, 0.08, 0.23, null], "600 K": [-0.1, 0.03, 0.2, null], "900 K": [-0.24, -0.05, 0.16, 0.49]}, "conductivity_mass_in_electron_masses": {"300 K": [0.18, 0.2, 0.35, null], "600 K": [0.24, 0.26, 0.36, null], "900 K": [0.31, 0.32, 0.39, 0.51]}, "seebeck_mass_in_electron_masses": {"300 K": [0.17, 0.2, 0.54, null], "600 K": [0.28, 0.32, 0.58, null], "900 K": [0.45, 0.48, 0.67, 1.2]}, "highest_power_factor_over_relaxation_time_1e10_W_per_m_K2_s": {"300 K": 6.2, "600 K": 27, "900 K": 55}, "doping_at_that_power_factor_per_cm3": {"300 K": 8e+20, "600 K": 9e+20, "900 K": 1e+21}, "seebeck_coefficient_at_that_power_factor_microvolt_per_K": {"300 K": -36, "600 K": -72, "900 K": -101}, "with_a_coefficient_of_at_least_100_microvolt_per_K": {"highest_power_factor_over_relaxation_time_1e10_W_per_m_K2_s": {"300 K": 2.4, "600 K": 19}, "doping_at_that_power_factor_per_cm3": {"300 K": 2e+19, "600 K": 3e+20}, "seebeck_coefficient_at_that_power_factor_microvolt_per_K": {"300 K": -100, "600 K": -101}}, "gap_of_these_bands_eV": 2.0}, "ground_state": {"method": "r²SCAN", "program": "dft", "energy_above_hull_meV_per_atom": 18, "magnetic_order": "none"}, "notes_on_the_results": {"notes": ["The bands are r²SCAN's, corrected by a fit to HSE06's own levels at 54 k-points. Near the edges the fit misses a point that is left out of it by about 2 meV, on average.", "The bands have a gap of 2.00 eV, against a gap of 1.60 eV in r²SCAN with spin–orbit coupling.", "Within 0.3 eV of their bottom, the conduction bands have minima at Γ (one valley), at Z (one valley, 0.15 eV higher), at Γ (one valley, 0.18 eV higher) and at M (one valley, 0.29 eV higher). Valleys with a barrier of under 15 meV between them count as one. Where two bands cross, the interpolation can make the crossing look like a valley.", "The sums count the calculated bands' states within 1.2 eV of the band edges, with BoltzTraP2's limit on the Fermi function's argument (fd._FD_XMAX) set to 60. For the second set, our script finds the mean squared velocity at each energy in bins of 0.005 meV, on up to eight randomly shifted k-meshes.", "BoltzTraP2 interpolated the bands from 715 k-points that symmetry leaves distinct, and misses further points near the edges by about 1 meV. The crystal's lattice planes lie up to 12.0 Å apart, so each k-point near a band edge was put on a line of 16 across the zone, at right angles to those planes. As a check, the sums were repeated with lines of half as many, and with a Fourier series that is smoother from one line to the next, each time with other random shifts. That changes the given tables of Seebeck coefficients and conductivities by 4% or less, with a coefficient's size taken as at least 86 μV/K and at most 500.", "A null Seebeck coefficient at one doping is where the Fermi level would lie over 0.5 eV beyond the gap, which wasn't calculated.", "The highest power factor is sought among the dopings of 10¹⁷ to 10²¹ per cm³ that give the coefficient the carriers' own sign, and leave the Fermi level within 0.5 eV of the gap. At 300, 600 and 900 K it is still rising at one of those limits. At 300 and 600 K its coefficient is under 100 μV/K in size, so the carriers' own conduction of heat would leave a poor thermoelectric."]}, "run_times": {"this_property": ["r²SCAN+SOC single point with band energies, 7 runs (8 atoms, 50 k-points): from 15 s (bands at 30 k-points) to 2.5 min (bands at 129 k-points) on 16 vCPUs, summing to 9.3 min.", "r²SCAN+SOC single point with band energies, 4 runs (8 atoms, 50 k-points): from 21 s (bands at 3 k-points) to 31 s (bands at 9 k-points) on 4 vCPUs (AMD EPYC), summing to 1.8 min.", "Gaussian-process model of a hybrid's correction to the bands, 3 runs: 2 to 3 s each on 4 vCPUs (AMD EPYC), summing to 7 s.", "HSE06+SOC single point with band energies, 2 runs (8 atoms, 18 k-points, light settings): 2.8 min (bands at 20 k-points) and 3.0 min (bands at 28 k-points) on 16 vCPUs (AMD EPYC).", "BoltzTraP2, band interpolation and Boltzmann transport, 3 runs (8 atoms, 14 bands): from 34 s to 42 s (both of those: 715 irreducible k-points) on 4 vCPUs (AMD EPYC), summing to 1.9 min.", "BoltzTraP2, band interpolation and search for valleys (8 atoms, 14 bands, 205 irreducible k-points): 9 s on 4 vCPUs (AMD EPYC).", "Together these used 4.3 vCPU-hours."]}}